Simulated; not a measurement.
{"formula": "CaCoIr", "space_group": "Imma", "property": "Bader charges", "method": {"name": "r²SCAN, with Bader's analysis of the density", "program": "our DFT code", "known_error": "In our tests on over 100 crystals, our DFT code's and VASP's mean charges of an element differed by 0.01 e in the median, and by about 0.3 e at most, in perchlorates, where our DFT code's match a calculation with all the electrons."}, "notes": ["A Bader charge is not an oxidation state: in a salt it's usually smaller, and in an alloy it also counts how the atoms share the space.", "Our own script averages the atoms' charges, and gives any maximum of the density on a bond between two like atoms of a non-metal or metalloid to those atoms.", "Electrons between the atoms, as in an electride, count as an atom's unless the density has a maximum there.", "The values leave out spin–orbit coupling.", "The remaining notes are on the crystal's structure and ground state.", "r²SCAN puts the magnetic metals Cr, Fe and Co too low in energy beside many of their compounds, so one that has been made can seem unstable, most of all where that element is among its competing phases.", "r²SCAN can give a metal moments that are too large, or that the real one lacks, and can choose the wrong order."], "values": {"mean_charges_e": {"Ca": 1.32, "Co": -0.08, "Ir": -1.24}, "mean_basin_volumes_Å3": {"Ca": 12.3, "Co": 15.0, "Ir": 23.4}}, "structure": {"cell": {"a": 5.301, "b": 5.379, "c": 7.114}, "sites": [["Ca", "4e", 0, 0.25, 0.627], ["Co", "4c", 0.25, 0.25, 0.25], ["Ir", "4a", 0, 0, 0]], "relaxed_in": "r²SCAN", "starting_structure": "a calculated one from the Alexandria database"}, "ground_state": {"method": "r²SCAN", "program": "our DFT code", "energy_above_hull_meV_per_atom": 37, "magnetic_order": "antiferromagnetic"}, "run_times": {"this_property": ["Our DFT code, r²SCAN single point with Bader charges (6 atoms, 1,008 k-points, spin-polarised): 48 s on 16 vCPUs (AMD EPYC)."]}}